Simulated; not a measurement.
{"formula": "SrPaMoO6", "space_group": "P-31c", "property": "effective masses", "method": {"name": "r²SCAN without spin–orbit coupling or phonons, as the bare bands' conductivity masses, averaged over each edge's carriers at 300 K", "program": "The DFT code and BoltzTraP2 26.3.1", "known_error": "We have no test on magnets or on bands as narrow as its holes', whose masses depend strongly on the functional, and whose real carriers often hop as small polarons."}, "notes": ["A carrier's mass is the harmonic mean over directions.", "The distance to the next band is the least at one k-point, among the states within 0.1 eV of the edge.", "A density-of-states mass is that of one band with both spins which would hold as many carriers.", "The moments are held in their order, which a real crystal may have lost at 300 K. Another order, even of nearly the same energy, can halve or double a heavy mass.", "In reality an actinide's 5f bands are much changed by spin–orbit coupling and by correlation, which are left out, so the figures for any edge that is made of them are only a rough guide.", "Coordinates of k are in the reciprocal axes of the conventional cell.", "The remaining notes are on the crystal's structure and ground state.", "Few compounds of Pa have been made, so a missing competing phase is likelier than usual.", "r²SCAN can choose the wrong magnetic order, or give one to a crystal that really has none."], "caution": "Some of these results are doubtful; see the notes after them.", "structure": {"cell": {"a": 5.614, "c": 10.202}, "sites": [["Sr", "2b", 0, 0, 0], ["Pa", "2c", "1/3", "2/3", 0.25], ["Mo", "2d", "2/3", "1/3", 0.25], ["O", "12i", 0.0262, 0.383, 0.6458]], "relaxed_in": "r²SCAN", "starting_structure": "a calculated one from the Alexandria database"}, "values": {"electron_mass_mₑ": 2.1, "electron_masses_by_direction_mₑ": {"in the ab plane": 1.5, "along c": 8.7}, "electron_density_of_states_mass_mₑ": 2.3, "effective_density_of_conduction_states_at_300_K_per_cm3": 8.5e+19, "conduction_bottom_at": "near k = (0.33, 0.33, 0.41)", "distance_to_the_next_conduction_band_of_its_spin_eV": 0.0, "distance_to_the_conduction_bottom_of_the_other_spin_eV": 0.37, "hole_mass_mₑ": 15, "hole_masses_by_direction_mₑ": {"in the ab plane": 11, "along c": 43}, "hole_density_of_states_mass_mₑ": 13, "effective_density_of_valence_states_at_300_K_per_cm3": 1.2e+21, "valence_top_at": "near k = (0.33, 0.33, 0.07)", "distance_to_the_next_valence_band_of_its_spin_eV": 0.0, "distance_to_the_valence_top_of_the_other_spin_eV": 2.52}, "ground_state": {"method": "r²SCAN", "program": "dft", "energy_above_hull_meV_per_atom": 174, "magnetic_order": "ferromagnetic", "kind_of_order_is_decided_in_this_method": false}, "notes_on_the_results": {"notes": ["The valence band comes within 0.02 eV of its top at a point near k = (0.33, 0.33, 0.41) too.", "Two bands of one spin meet at the valence top, to within 5 meV.", "The gap of these bands, 0.29 eV, is well under HSE06's, 1.53, but HSE06 can overstate the gaps of such compounds, so either may be the nearer.", "The real crystal may be a metal, without these band edges.", "The remaining notes are on the crystal's structure and ground state.", "The magnetic order is undecided, since the lowest states are too close to rank with confidence.", "Without a U, the gap in r²SCAN of a compound with moments on an open d shell can be several times too narrow."]}, "run_times": {"this_property": ["r²SCAN single point with band energies, 6 runs (18 atoms, 196 k-points, spin-polarised): from 11 s (bands at 157 k-points) to 61 s (bands at 320 k-points) on 16 vCPUs, summing to 3.2 min.", "BoltzTraP2, band interpolation and Boltzmann transport (18 atoms, 8 bands, 227 irreducible k-points): 4 s on 4 vCPUs (AMD EPYC).", "Together these used 52 vCPU-minutes."]}}